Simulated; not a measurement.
{"formula": "CdIn2Te4", "space_group": "I-42m", "property": "orbital make-up of the electronic states", "method": {"name": "r²SCAN+rVV10, with Löwdin's projections of the states", "program": "our DFT code", "known_error": "In our tests on 61 crystals, our DFT code and VASP agreed within 0.05 eV on a centre and 1 point on a share nine times in ten, but another choice of orbitals often changes a share by 10 to 60% of itself, and typically moves a centre by 0.1 eV, or by 0.3 for an early metal's d and 0.7 for a metal's p."}, "notes": ["Our DFT code projects the states on free atoms' orbitals, made orthogonal by Löwdin's method, and our own script averages over energy, so counts and shares are approximate.", "A shell's centre is the mean energy of the middle 80% of its filled states, over all its element's atoms, and its marks are the means around their 10% and 90% points. Its count includes its share of the bonds, so a formally empty shell has one too.", "In our tests against measurement (in arXiv:1505.05245 and arXiv:2007.11150), r²SCAN put the d states of Zn and Cd 1.6 to 3.2 eV too high.", "Energies are from the valence-band top, and states are counted down to −17 eV. A shell may have gaps between its marks, so its centre is a mean and needn't be a level. Weight in a distant band can pull a mark far out, and the centre too.", "The shares of the highest filled and the lowest empty state are means over any states that are degenerate with them. Those within 0.3 eV can differ, since a flatter band nearby can outweigh that state.", "The rest of the states lies in shells that aren't named, such as most elements' outer s, or in no orbital, as between the atoms. Most metals' empty p shells aren't projected on, so their neighbours' counts and shares take in part of that weight.", "These states are calculated without spin–orbit coupling, which would split In 5p and Te 5p.", "The remaining notes are on the crystal's structure and ground state.", "Without spin–orbit coupling, a narrow gap in r²SCAN+rVV10 of a compound of Sb, Te, Hg or Tl can be too wide as well as too narrow.", "With spin–orbit coupling a gap in r²SCAN+rVV10 is usually too narrow, so it needn't be nearer the real one than the gap without."], "structure": {"cell": {"a": 6.234, "c": 12.651}, "sites": [["Cd", "2a", 0, 0, 0], ["In", "4d", 0, 0.5, 0.25], ["Te", "8i", 0.2228, 0.2228, 0.3866]], "relaxed_in": "r²SCAN+rVV10", "starting_structure": "a calculated one from the Alexandria database"}, "values": {"filled_shells": {"Cd 4d": {"electrons_per_atom": 10.0, "centre_eV": -8.37, "lower_mark_eV": -8.6, "upper_mark_eV": -8.3}, "In 5s": {"electrons_per_atom": 1.1, "centre_eV": -5.94, "lower_mark_eV": -11.2, "upper_mark_eV": -3.9}, "In 5p": {"electrons_per_atom": 1.7, "centre_eV": null, "lower_mark_eV": null, "upper_mark_eV": -1.4}, "Te 5s": {"electrons_per_atom": 1.8, "centre_eV": -10.78, "lower_mark_eV": -11.5, "upper_mark_eV": -6.9}, "Te 5p": {"electrons_per_atom": 4.5, "centre_eV": -2.14, "lower_mark_eV": -4.8, "upper_mark_eV": -0.6}}, "shares_within_0.3_eV_of_the_valence_band_top_percent": {"Te 5p": 92, "In 5p": 3, "Te 5s": 2, "Cd 4d": 1, "the rest": 2}, "shares_within_0.3_eV_of_the_conduction_band_bottom_percent": {"Te 5p": 40, "In 5s": 40, "Te 5s": 10, "In 5p": 5, "the rest": 5}, "shares_of_the_highest_filled_state_percent": {"Te 5p": 95, "In 5p": 1, "Cd 4d": 1, "Te 5s": 1, "the rest": 2}, "shares_of_the_lowest_empty_state_percent": {"In 5s": 44, "Te 5p": 35, "Te 5s": 14, "the rest": 7}}, "ground_state": {"method": "r²SCAN+rVV10", "program": "our DFT code", "energy_above_hull_meV_per_atom": 0, "magnetic_order": "none"}, "notes_on_the_results": {"notes": ["Part of In 5p lies far down, among the s bands, which pull its lower mark down to −10.9 eV, and can pull its centre too, which comes out at −4.35 eV, so neither is given as a value."]}, "run_times": {"this_property": ["Our DFT code, r²SCAN+rVV10 single point with density of states (7 atoms, 5×5×5 k-mesh, 10×10×10 k-mesh for the density of states): 11 s on 16 vCPUs (AMD EPYC)."]}}